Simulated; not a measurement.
{"formula": "Na3LiTc2O6", "space_group": "C2/m", "property": "a calculation that gave no result", "of": {"calculation": "magnetocrystalline anisotropy", "settings": {"functional": "r2SCAN", "self-consistent": false}}, "method": {"name": "magnetocrystalline anisotropy, for the crystal as relaxed in r²SCAN", "program": "dft"}, "notes": ["The remaining notes are on the crystal's structure and ground state.", "r²SCAN can choose the wrong magnetic order, or give one to a crystal that really has none."], "caution": "The crystal's structure or ground state is in some doubt; see the notes after the results.", "structure": {"cell": {"a": 5.272, "b": 9.142, "c": 5.608, "beta": 108.23}, "sites": [["Na", "2a", 0, 0, 0], ["Na", "4g", 0, 0.3412, 0], ["Li", "2d", 0, 0.5, 0.5], ["Tc", "4h", 0, 0.1674, 0.5], ["O", "4i", 0.2195, 0, 0.7054], ["O", "8j", 0.2442, 0.325, 0.7077]], "relaxed_in": "r²SCAN", "starting_structure": "a calculated one from the Open Quantum Materials Database"}, "ground_state": {"method": "r²SCAN", "program": "dft", "energy_above_hull_meV_per_atom": 0, "magnetic_order": "antiferromagnetic"}, "notes_on_the_results": {"notes": ["The anisotropy is not settled, since second variation couldn't be solved, and self-consistent runs alone aren't made for an order of so low a symmetry. The finest k-mesh has 80 points, with a smearing of 0.05 eV.", "The remaining notes are on the crystal's structure and ground state.", "Without a U, the gap in r²SCAN of a compound with moments on an open d shell can be several times too narrow."]}, "run_times": {"this_calculation": ["r²SCAN single point with force-theorem magnetic anisotropy, stopped by an error (12 atoms, 80 k-points, spin-polarised): 31 s on 16 vCPUs (AMD EPYC).", "r²SCAN single point (12 atoms, 80 k-points, spin-polarised): 40 s on 4 vCPUs (Intel Xeon).", "pymatgen, Ewald sums of magnetic dipoles: 1 s on 4 vCPUs (AMD EPYC).", "Together these used 11 vCPU-minutes."]}}